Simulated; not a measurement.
{"reaction": "W(NEtMe)6 + NH3 → W(NH2)(NEtMe)5 + HNEtMe", "what": "Exchange of NEtMe in hexakis(ethylmethylamido)tungsten with NH3, in the gas", "ligands": {"NEtMe": "ethylmethylamido", "NH2": "amido"}, "about": "Each species is calculated as one uncharged molecule in vacuum, in its lowest form found, whatever its form in a real solid, liquid or vapour. Molecules are chosen to fill series, and some have never been made.", "series": ["Exchange of X in WX6 with NH3, in the gas"], "method": {"program": "The DFT code, in Gaussian basis sets, with all electrons and scalar relativity (X2C).", "structures": "Shapes, conformers and spins were searched with the learned potential OrbMol-v2. The lowest few of each spin were then relaxed in PBE0-D3(BJ), which also gave the harmonic vibrations. That used x2c-TZVPPall on C and H, and the energies' basis on other atoms.", "energies": "Single points on those structures, each with a search for lower electronic states, in x2c-TZVPPall (quadruple zeta from K on) with added diffuse functions, and with no counterpoise correction. Open shells are unrestricted, and so is a singlet where that lowers it. Each species has the spin that is lowest in ωB97M-V, which is the main method. ωB97M(2) is a double hybrid.", "thermal_terms": "An ideal gas at 1 bar, of rigid rotors with PBE0-D3(BJ)'s unscaled harmonic vibrations. The entropy of modes under about 100 cm⁻¹ is damped by Grimme's formula. Only one conformer counts, so entropies and free energies of floppy molecules are rough. All the methods share these terms, and the spin–orbit shift.", "charges_and_bond_orders": "Intrinsic charges and spin populations come from the DFT code's own form of intrinsic atomic orbitals, and bond orders are Wiberg–Mayer indices in similar orbitals.", "spin_orbit_coupling": "Its shift is that of self-consistent two-component PBE0, in a triple-zeta basis with spin–orbit core potentials on heavy atoms. A light degenerate radical has its first-order lowering instead, and a free F, Cl or Br atom has its hydride's shift plus that lowering (an atom's from the DFT code's built-in PBE atom)."}, "check_against_measurements": "This reaction counts as unchecked, as the check had too few cases like it. On 30 measured exchange enthalpies (nearly all the mean, per ligand, of replacing all of a centre's halides, methyls or hydrides with HF or water), ωB97M-V is off by a mean of 5 kJ/mol (11%), and passes the marks that were set beforehand.", "check_of_the_search": "Of 139 random reactions that were searched again, with 2.5 times the effort and other random starts, 0 of 263 species and 2 of 32 saddles came out over 4 kJ/mol lower. The largest fall in a barrier was 41 kJ/mol (13%). The reaction enthalpies moved by a mean of 0.1 kJ/mol (0.04%). That leaves out 1 whose repeat hadn't ended.", "products_less_reactants": {"enthalpy_at_298_K_kJ_per_mol": {"ωB97M-V": -3.9, "PBE0-D3(BJ)": -6.0, "r²SCAN-D4": -5.4, "ωB97M(2)": 4.7}, "agreement": "The 4 values disagree on its sign. They span 11 kJ/mol.", "its_parts_kJ_per_mol": {"ωB97M-V electronic energy": -3.1, "spin–orbit shift": 0.1, "PBE0-D3(BJ) zero-point energy": 1.6, "heating to 298 K": -2.6}, "PBE0-D3(BJ)_entropy_at_298_K_J_per_mol_K": 53, "ωB97M-V_Gibbs_energy_at_1_bar_kJ_per_mol": {"298 K": -20, "500 K": -30, "700 K": -40}, "D3(BJ)_dispersion's_part_of_PBE0's_value_kJ_per_mol": 28.7}, "barrier": {"path": "One step, in the reactant's spin, in which one molecule of the co-reactant binds to the centre, and passes a hydrogen to the leaving ligand's donor atom. No other mechanism was searched, and one may be faster. Any complex of the two reactants isn't calculated here. Where a Lewis acid meets a base such as NH3 or H2O, the barrier from their complex can be higher by 100 kJ/mol or more.", "search": "It's the lowest found in 48 tries with the learned potential OrbMol-v2, refined in PBE0-D3(BJ). Only the potential's own saddle, which lies close by, was followed downhill to both sides.", "check_against_measurements": "This kind of step is unchecked, as the check had no such case. A check on 9 measured activation energies (of β-hydride elimination from alkyls of B, Al and Ga, and of the decay of SiH4, Si2H6 and GeH4) missed its marks, as only 5 gave a saddle in PBE0. With ωB97M-V added for such saddles, 9 of the same cases give one, and ωB97M-V is off by a mean of 10 kJ/mol (6.3%), and most on Si2H6, whose saddle lies under its products. Its changes between like molecules are 83% off, and too few are clear for a verdict.", "from_the_separate_reactants_to_the_saddle_without_tunnelling": {"enthalpy_at_298_K_kJ_per_mol": {"ωB97M-V": 253.3, "PBE0-D3(BJ)": 254.2, "r²SCAN-D4": 247.6, "ωB97M(2)": 260.8}, "agreement": "The 4 values agree on its sign. They span 13 kJ/mol, or 5% of ωB97M-V's.", "its_parts_kJ_per_mol": {"ωB97M-V electronic energy": 250.3, "spin–orbit shift": -0.2, "PBE0-D3(BJ) zero-point energy": 11.2, "heating to 298 K": -8.0}, "PBE0-D3(BJ)_entropy_at_298_K_J_per_mol_K": -187, "ωB97M-V_Gibbs_energy_at_1_bar_kJ_per_mol": {"298 K": 309, "500 K": 345, "700 K": 381}, "D3(BJ)_dispersion's_part_of_PBE0's_value_kJ_per_mol": -14.1}, "saddle_in_PBE0-D3(BJ)": {"imaginary_wavenumber_cm⁻¹": 121, "breaking": [{"bond": "N–H", "length_Å": 1.039, "order": 0.74}, {"bond": "W–N", "length_Å": 2.763, "order": 0.35}], "forming": [{"bond": "N–H", "length_Å": 1.696, "order": 0.12}, {"bond": "W–N", "length_Å": 2.261, "order": 0.44}], "moving_hydrogen's_intrinsic_charge_e": 0.31, "centre's_intrinsic_charge_e": 1.64, "atoms_Å": "W 0.000 0.000 0.000; C 2.634 -2.184 -2.657; C 1.846 -0.895 -2.430; N 1.692 -0.444 -1.044; C 3.046 -0.253 -0.554; H 2.280 -2.997 -2.023; H 3.704 -2.062 -2.489; H 2.505 -2.496 -3.696; H 0.861 -1.010 -2.865; H 2.368 -0.091 -2.970; H 3.069 0.064 0.475; H 3.620 -1.182 -0.622; H 3.575 0.487 -1.168; C -1.007 -2.898 2.857; C -0.279 -1.569 2.701; N 0.398 -1.386 1.420; C 1.622 -2.167 1.440; H -1.409 -2.977 3.869; H -0.352 -3.755 2.696; H -1.847 -2.991 2.167; H -0.967 -0.736 2.860; H 0.472 -1.504 3.502; H 2.021 -2.304 0.440; H 2.401 -1.698 2.056; H 1.434 -3.156 1.868; C 1.771 3.768 0.969; C 1.911 2.416 0.277; N 1.280 1.294 0.949; C 1.945 1.078 2.213; H 2.276 3.792 1.935; H 2.230 4.539 0.344; H 0.727 4.033 1.127; H 2.991 2.222 0.175; H 1.522 2.487 -0.736; H 1.808 1.926 2.889; H 1.562 0.200 2.720; H 3.036 0.963 2.093; C -3.951 1.318 2.699; C -2.878 1.732 1.693; N -1.573 1.157 1.955; C -0.930 1.917 2.987; H -3.665 1.588 3.717; H -4.908 1.802 2.482; H -4.104 0.235 2.677; H -2.852 2.836 1.663; H -3.225 1.438 0.696; H -0.419 2.823 2.613; H -0.181 1.325 3.514; H -1.641 2.263 3.751; C -2.448 3.286 -1.236; C -1.130 2.843 -0.613; N -0.640 1.557 -1.074; C -0.343 1.649 -2.492; H -2.814 4.174 -0.718; H -2.344 3.543 -2.292; H -3.211 2.512 -1.149; H -0.375 3.605 -0.856; H -1.209 2.796 0.466; H -1.238 1.861 -3.086; H 0.363 2.473 -2.670; H 0.101 0.737 -2.866; C -1.837 -1.260 -3.767; C -1.929 -0.997 -2.267; N -0.710 -1.230 -1.528; C -0.415 -2.638 -1.484; H -1.092 -0.617 -4.238; H -2.801 -1.060 -4.240; H -1.576 -2.296 -3.983; H -2.741 -1.640 -1.876; H -2.249 0.035 -2.112; H 0.453 -2.838 -0.864; H -1.258 -3.209 -1.052; H -0.224 -3.076 -2.473; N -2.041 -0.800 0.554; H -2.134 -0.376 1.498; H -2.769 -0.451 -0.053; H -2.043 -1.808 0.525"}}, "rates": {"method": "Transition-state theory for this one path, with no tunnelling or recrossing, for a free precursor molecule in 100 Pa of the co-reactant. It's capped where the step or its reverse would outrun the collisions of hard spheres 5 Å across. Where the two bind by over about 90 kJ/mol, most of the precursor can be held as their complex, and reacts more slowly than this. It's the forward rate alone, in the high-pressure limit, so a small molecule at a reactor's pressure can be far slower, and a surface far faster. The rates aren't checked against measurements, and an error of 10 kJ/mol changes one 8-fold at 300 °C. The methods share their entropies, whose error can be tenfold too, and isn't in the spread.", "200 °C": {"log10_of_the_rate_per_s": {"ωB97M-V": -27.6, "PBE0-D3(BJ)": -27.7, "r²SCAN-D4": -27.0, "ωB97M(2)": -28.4}, "spread_across_methods_in_powers_of_ten": 1.5, "in_ωB97M-V": {"set_by": "the saddle", "ΔH_kJ_per_mol": 253, "log10_of_the_prefactor_of_exp(−ΔH/RT)_per_s": 0.3}}, "300 °C": {"log10_of_the_rate_per_s": {"ωB97M-V": -22.6, "PBE0-D3(BJ)": -22.7, "r²SCAN-D4": -22.1, "ωB97M(2)": -23.3}, "spread_across_methods_in_powers_of_ten": 1.2, "in_ωB97M-V": {"set_by": "the saddle", "ΔH_kJ_per_mol": 253, "log10_of_the_prefactor_of_exp(−ΔH/RT)_per_s": 0.5}}, "400 °C": {"log10_of_the_rate_per_s": {"ωB97M-V": -19.0, "PBE0-D3(BJ)": -19.1, "r²SCAN-D4": -18.6, "ωB97M(2)": -19.6}, "spread_across_methods_in_powers_of_ten": 1.0, "in_ωB97M-V": {"set_by": "the saddle", "ΔH_kJ_per_mol": 253, "log10_of_the_prefactor_of_exp(−ΔH/RT)_per_s": 0.6}}}, "species": [{"species": "W(NEtMe)6", "name": "hexakis(ethylmethylamido)tungsten", "formula": "C18H48N6W", "spin": "singlet", "starts_relaxed": {"by the learned potential": 64, "by DFT, until clearly higher": 2}, "in_PBE0-D3(BJ)": {"bonds_to_the_centre": [{"ligand": "NEtMe", "count": 6, "distances_Å": {"W–N": 2.03}, "bond_order": 0.86, "relaxed_force_constant_N_per_m": 271, "ligand's_intrinsic_charge_e": -0.27}], "angles_degrees": {"N–W–N": [88, 89, 90, 91, 92, 177, 178, 179]}, "centre's_charge_e": {"intrinsic": 1.62, "Bader": 2.74}, "dipole_moment_D": 0.16, "highest_filled_level_eV": -5.52, "orbital_gap_eV": 4.37, "zero_point_energy_kJ_per_mol": 1756.0, "entropy_at_298_K_J_per_mol_K": 853, "strongest_harmonic_infrared_bands_[cm⁻¹,km/mol]": [[896, 326], [1023, 640], [2965, 250], [2978, 848], [3053, 257]], "atoms_Å": "W 0.000 0.000 0.000; C 1.818 -2.919 -2.232; C 1.319 -1.491 -2.407; N 1.477 -0.636 -1.238; C 2.854 -0.190 -1.192; H 1.232 -3.448 -1.481; H 2.867 -2.957 -1.933; H 1.726 -3.460 -3.177; H 0.270 -1.519 -2.689; H 1.863 -1.040 -3.251; H 3.042 0.402 -0.305; H 3.556 -1.034 -1.193; H 3.097 0.418 -2.077; C -1.078 -3.107 2.638; C -0.355 -1.769 2.545; N 0.354 -1.519 1.298; C 1.461 -2.447 1.204; H -1.555 -3.193 3.617; H -0.399 -3.954 2.531; H -1.855 -3.197 1.879; H -1.073 -0.970 2.696; H 0.364 -1.725 3.378; H 2.136 -2.163 0.405; H 2.022 -2.479 2.148; H 1.125 -3.474 1.006; C 3.334 0.363 2.352; C 1.879 0.814 2.356; N 1.325 1.127 1.045; C 1.791 2.442 0.656; H 3.997 1.106 1.906; H 3.672 0.197 3.377; H 3.452 -0.570 1.802; H 1.798 1.708 2.992; H 1.274 0.046 2.828; H 2.867 2.555 0.832; H 1.604 2.633 -0.395; H 1.295 3.230 1.241; C -3.646 -0.265 2.107; C -2.927 0.448 0.969; N -1.506 0.687 1.176; C -1.343 1.594 2.294; H -3.594 0.292 3.043; H -4.702 -0.381 1.853; H -3.233 -1.259 2.280; H -3.425 1.417 0.811; H -3.050 -0.129 0.058; H -2.092 2.398 2.258; H -0.356 2.043 2.288; H -1.473 1.093 3.262; C -2.386 2.903 -1.643; C -1.057 2.780 -0.909; N -0.290 1.586 -1.233; C 0.355 1.787 -2.512; H -2.881 3.836 -1.363; H -2.260 2.912 -2.727; H -3.049 2.077 -1.387; H -0.447 3.665 -1.142; H -1.244 2.807 0.161; H -0.359 2.122 -3.275; H 1.129 2.568 -2.454; H 0.820 0.876 -2.869; C -2.960 -2.950 -0.614; C -1.522 -2.547 -0.910; N -1.298 -1.120 -1.080; C -2.048 -0.661 -2.231; H -3.337 -2.453 0.280; H -3.010 -4.028 -0.446; H -3.635 -2.717 -1.439; H -1.207 -3.066 -1.829; H -0.877 -2.900 -0.110; H -1.732 0.334 -2.521; H -1.913 -1.342 -3.083; H -3.127 -0.621 -2.035"}}, {"species": "NH3", "name": "ammonia", "formula": "H3N", "smiles": "N", "spin": "singlet"}, {"species": "W(NH2)(NEtMe)5", "name": "amidopentakis(ethylmethylamido)tungsten", "formula": "C15H42N6W", "spin": "singlet", "starts_relaxed": {"by the learned potential": 92, "by DFT, until clearly higher": 2}, "in_PBE0-D3(BJ)": {"bonds_to_the_centre": [{"ligand": "NH2", "count": 1, "distances_Å": {"W–N": 2.002}, "bond_order": 0.89, "relaxed_force_constant_N_per_m": 303, "ligand's_intrinsic_charge_e": -0.3}, {"ligand": "NEtMe", "count": 4, "distances_Å": {"W–N": 2.023}, "bond_order": 0.86, "relaxed_force_constant_N_per_m": 279, "ligand's_intrinsic_charge_e": -0.27}, {"ligand": "NEtMe", "count": 1, "distances_Å": {"W–N": 2.008}, "bond_order": 0.89, "relaxed_force_constant_N_per_m": 298, "ligand's_intrinsic_charge_e": -0.25}], "angles_degrees": {"N–W–N": [87, 88, 89, 90, 91, 92, 93, 174, 177, 178]}, "centre's_charge_e": {"intrinsic": 1.64, "Bader": 2.77}, "dipole_moment_D": 0.15, "highest_filled_level_eV": -5.5, "orbital_gap_eV": 4.31, "zero_point_energy_kJ_per_mol": 1530.4, "entropy_at_298_K_J_per_mol_K": 790, "strongest_harmonic_infrared_bands_[cm⁻¹,km/mol]": [[899, 251], [1024, 446], [2970, 236], [2980, 516], [3049, 206]], "atoms_Å": "W 0.000 0.000 0.000; N -0.382 1.410 -1.370; H -0.465 2.394 -1.167; H -0.397 1.256 -2.366; C -1.569 -1.161 -3.468; C -1.202 -1.871 -2.170; N -0.018 -1.343 -1.512; C 1.156 -1.859 -2.183; H -0.741 -1.151 -4.179; H -1.868 -0.131 -3.272; H -2.410 -1.666 -3.949; H -1.044 -2.938 -2.384; H -2.042 -1.803 -1.485; H 2.064 -1.512 -1.705; H 1.151 -2.958 -2.168; H 1.201 -1.560 -3.238; C -3.210 -2.471 0.788; C -2.542 -1.206 1.314; N -1.974 -0.328 0.301; C -3.052 0.348 -0.391; H -2.486 -3.119 0.293; H -3.643 -3.028 1.622; H -4.016 -2.258 0.084; H -1.755 -1.490 2.005; H -3.287 -0.640 1.895; H -3.690 0.895 0.319; H -2.651 1.050 -1.117; H -3.707 -0.355 -0.920; C 2.920 1.155 -2.413; C 2.546 1.476 -0.975; N 1.980 0.346 -0.246; C 3.068 -0.444 0.287; H 3.378 2.025 -2.888; H 3.630 0.329 -2.477; H 2.031 0.881 -2.983; H 1.833 2.298 -0.973; H 3.440 1.830 -0.443; H 3.829 -0.641 -0.478; H 2.714 -1.399 0.661; H 3.583 0.080 1.107; C -1.822 3.257 1.392; C -1.267 1.987 2.025; N -0.061 1.480 1.390; C 1.058 2.313 1.775; H -1.096 4.072 1.406; H -2.114 3.074 0.357; H -2.707 3.595 1.936; H -1.051 2.188 3.084; H -2.033 1.216 1.997; H 1.051 2.486 2.860; H 2.000 1.845 1.506; H 1.034 3.303 1.300; C 0.053 -1.138 3.810; C 1.051 -1.091 2.663; N 0.490 -1.399 1.355; C 0.437 -2.828 1.152; H 0.564 -0.957 4.758; H -0.711 -0.370 3.684; H -0.443 -2.108 3.882; H 1.498 -0.099 2.633; H 1.866 -1.798 2.872; H 1.440 -3.277 1.205; H 0.007 -3.057 0.181; H -0.169 -3.323 1.922"}}, {"species": "HNEtMe", "name": "ethylmethylamine", "formula": "C3H9N", "smiles": "CCNC", "spin": "singlet"}], "run_times": ["search over shapes, conformers and spins, with the learned potential OrbMol-v2, 4 runs (4 to 73 atoms): 11 to 4,087 s each on 4 vCPUs (AMD EPYC).", "PBE0-D3(BJ) relaxations and vibrations, in the DFT code (73 atoms): 134 s on one H200.", "single points in four functionals, with PBE0's charges and bond orders, in the DFT code, 2 runs (73 to 77 atoms): 75 s each on one H200.", "PBE0-D3(BJ) relaxations and vibrations, in the DFT code, 2 runs (4 to 13 atoms): 7 to 25 s each on 4 vCPUs (AMD EPYC).", "single points in four functionals, with PBE0's charges and bond orders, in the DFT code, 2 runs (4 to 13 atoms): 15 to 39 s each on 4 vCPUs (AMD EPYC).", "PBE0-D3(BJ) relaxations and vibrations, in the DFT code (64 atoms): 3,216 s on 32 vCPUs (Intel Xeon).", "single points in four functionals, with PBE0's charges and bond orders, in the DFT code (64 atoms): 1,033 s on 32 vCPUs (Intel Xeon).", "PBE0 single points without and with spin–orbit coupling, in the DFT code, 3 runs (64 to 77 atoms): 61 to 141 s each on 32 vCPUs (AMD EPYC, Intel Xeon).", "PBE0 single points without and with spin–orbit coupling, in the DFT code, 2 runs (4 to 13 atoms): 3 to 6 s each on 4 vCPUs (AMD EPYC).", "search for the saddle point, with the learned potential OrbMol-v2 (77 atoms): 8,982 s on 4 vCPUs (AMD EPYC).", "PBE0-D3(BJ) saddle search and vibrations, in the DFT code (77 atoms): 73 s on one H200."]}